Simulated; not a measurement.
{"series": "On surfaces of AlF₃, HBr hands one Br to a metal atom, and leaves with one of the surface's halogen atoms", "what_changes": "the face or the site", "about": "These values are gathered from the members' own records, and the series may have further members that aren't given here. A pair of members is compared in the methods that have both. The methods disagree on it if two put it in opposite orders, each by more than any stated margin, and it's otherwise too close to tell if one is within that margin. Signs are counted likewise. A percentage is null where the mean size is within the margin. Agreement between methods doesn't show that they're right.", "quantities": [{"quantity": "the barrier from the lowest earlier minimum on the surface to the saddle, in eV", "methods_and_checks": ["A model of a step in thermal atomic layer etching. Materials and reagents are varied systematically, so this pair needn't be a known or workable etch. A star marks what is bound to the surface. Each gas is the one written molecule, though some would condense or form dimers, as those of Al and Ga do strongly. Plane-wave PAW DFT on slabs in the DFT code, with no zero-point terms. A learned potential proposed the structures, r²SCAN+rVV10 converged them, and any other method is a single point on those. This sort missed our check against the temperatures at which chlorosilanes begin to exchange Cl for F on fluoride powders, which tests only an order. Over 14 cases, the path's highest point over the free reagent in r²SCAN+rVV10 put 16 of 22 like pairs (73%) in the measured order, where the mark was 75% and chance gives 50%. No other reagent or sort of surface was tested. Si(CH₃)₄, which doesn't react, lay above SiCl₄ on 5 of the 5 fluorides that have both values, where the mark was 5 of 6. No single step's measured barrier was found. RPBE has no dispersion term, so can put a state that dispersion binds, as it does a large adsorbed molecule, far too high. The methods' agreement is therefore also counted without it. A search with twice the effort and another seed led DFT to a highest saddle or a product over 0.1 eV lower in 8 of 28 repeated cases (by up to 1.19 eV), and to another sort of outcome in 3. On bare oxides alone, it found a lower one in 4 of 7. "], "members": [{"member": "α-AlF₃(01-12) at its fivefold site", "note": "F* + HBr → Br* + HF. H goes to a terminal F that isn't bonded to that Al atom. Once the gas had left, the ligand moved to another atom. The path rises with no saddle."}, {"member": "α-AlF₃(01-12) at its sixfold site", "note": "F* + HBr → Br* + HF. H goes to a bridging F of the same Al atom. The path starts after a move of one of the surface's F, whose barrier is unknown. In r²SCAN+rVV10 this path's own products lie 0.1 eV above the saddle. In r²SCAN+rVV10 another proposed path, which wasn't followed, has a saddle 0.5 eV lower. Its own record lists a doubt.", "r²SCAN+rVV10": 1.25, "HSE06-D3(BJ)": 1.19, "rev-vdW-DF2": 1.18, "RPBE": 1.08, "ωB97M-V": 1.12}, {"member": "α-AlF₃(01-12) with one added AlF₃ unit", "note": "F* + HBr → Br* + HF. H goes to a terminal F of the same Al atom. Its own record lists a doubt. It counts from the gas bound at another site.", "r²SCAN+rVV10": 1.58, "HSE06-D3(BJ)": 1.54, "rev-vdW-DF2": 1.45, "RPBE": 1.13, "ωB97M-V": 1.56}], "agreement": {"margin": 0.03, "all methods but RPBE": {"on_each_member's_sign": {"agree": 2, "disagree": 0}, "on_each_pair's_order": {"agree": 1, "disagree": 0}}, "all methods": {"on_each_member's_sign": {"agree": 2, "disagree": 0}, "on_each_pair's_order": {"agree": 1, "disagree": 0}}, "HSE06-D3(BJ) against r²SCAN+rVV10": {"on_each_member's_sign": {"agree": 2, "disagree": 0}, "on_each_pair's_order": {"agree": 1, "disagree": 0}, "mean_difference": -0.05, "mean_absolute_difference_as_percent_of_the_mean_size": 3.5, "mean_absolute_difference_in_changes_between_members_as_percent_of_their_mean_size": 6.1}, "rev-vdW-DF2 against r²SCAN+rVV10": {"on_each_member's_sign": {"agree": 2, "disagree": 0}, "on_each_pair's_order": {"agree": 1, "disagree": 0}, "mean_difference": -0.1, "mean_absolute_difference_as_percent_of_the_mean_size": 7.1, "mean_absolute_difference_in_changes_between_members_as_percent_of_their_mean_size": 18.2}, "ωB97M-V against r²SCAN+rVV10": {"on_each_member's_sign": {"agree": 2, "disagree": 0}, "on_each_pair's_order": {"agree": 1, "disagree": 0}, "mean_difference": -0.075, "mean_absolute_difference_as_percent_of_the_mean_size": 5.3, "mean_absolute_difference_in_changes_between_members_as_percent_of_their_mean_size": 33.3}, "RPBE against r²SCAN+rVV10": {"on_each_member's_sign": {"agree": 2, "disagree": 0}, "on_each_pair's_order": {"agree": 1, "disagree": 0}, "mean_difference": -0.31, "mean_absolute_difference_as_percent_of_the_mean_size": 21.9, "mean_absolute_difference_in_changes_between_members_as_percent_of_their_mean_size": 84.8}}}, {"quantity": "the largest rise on the whole way from the reactants to the products, any desorption included, in eV", "methods_and_checks": ["A model of a step in thermal atomic layer etching. Materials and reagents are varied systematically, so this pair needn't be a known or workable etch. A star marks what is bound to the surface. Each gas is the one written molecule, though some would condense or form dimers, as those of Al and Ga do strongly. Plane-wave PAW DFT on slabs in the DFT code, with no zero-point terms. A learned potential proposed the structures, r²SCAN+rVV10 converged them, and any other method is a single point on those. This sort missed our check against the temperatures at which chlorosilanes begin to exchange Cl for F on fluoride powders, which tests only an order. Over 14 cases, the path's highest point over the free reagent in r²SCAN+rVV10 put 16 of 22 like pairs (73%) in the measured order, where the mark was 75% and chance gives 50%. No other reagent or sort of surface was tested. Si(CH₃)₄, which doesn't react, lay above SiCl₄ on 5 of the 5 fluorides that have both values, where the mark was 5 of 6. No single step's measured barrier was found. RPBE has no dispersion term, so can put a state that dispersion binds, as it does a large adsorbed molecule, far too high. The methods' agreement is therefore also counted without it. A search with twice the effort and another seed led DFT to a highest saddle or a product over 0.1 eV lower in 8 of 28 repeated cases (by up to 1.19 eV), and to another sort of outcome in 3. On bare oxides alone, it found a lower one in 4 of 7. "], "members": [{"member": "α-AlF₃(01-12) at its fivefold site", "note": "F* + HBr → Br* + HF. H goes to a terminal F that isn't bonded to that Al atom. Once the gas had left, the ligand moved to another atom. The path was followed only to where the leaving halogen is still bonded to the surface, so a saddle may follow, and the rise may be larger. In r²SCAN+rVV10 it is the leaving molecule's desorption (with any later settling of the surface), after the exchange, from the most strongly bound state that a separate search found, into which no path was calculated. Along the path alone it's 1.40 eV. No saddle was found on its path. Its own record lists a doubt.", "r²SCAN+rVV10": 1.67, "HSE06-D3(BJ)": 1.45, "rev-vdW-DF2": 1.44, "RPBE": 0.93, "ωB97M-V": 1.51}, {"member": "α-AlF₃(01-12) at its sixfold site", "note": "F* + HBr → Br* + HF. H goes to a bridging F of the same Al atom. The path starts after a move of one of the surface's F, whose barrier is unknown. In r²SCAN+rVV10 this path's own products lie 0.1 eV above the saddle. In r²SCAN+rVV10 another proposed path, which wasn't followed, has a saddle 0.5 eV lower. Its own record lists a doubt.", "r²SCAN+rVV10": 1.59, "HSE06-D3(BJ)": 1.37, "rev-vdW-DF2": 1.36, "RPBE": 1.08, "ωB97M-V": 1.44}, {"member": "α-AlF₃(01-12) with one added AlF₃ unit", "note": "F* + HBr → Br* + HF. H goes to a terminal F of the same Al atom. Its own record lists a doubt. It counts from the gas bound at another site.", "r²SCAN+rVV10": 1.58, "HSE06-D3(BJ)": 1.54, "rev-vdW-DF2": 1.45, "RPBE": 1.13, "ωB97M-V": 1.56}], "agreement": {"margin": 0.03, "all methods but RPBE": {"on_each_member's_sign": {"agree": 3, "disagree": 0}, "on_each_pair's_order": {"agree": 1, "disagree": 1, "too_close_to_tell": 1}}, "all methods": {"on_each_member's_sign": {"agree": 3, "disagree": 0}, "on_each_pair's_order": {"agree": 0, "disagree": 2, "too_close_to_tell": 1}}, "HSE06-D3(BJ) against r²SCAN+rVV10": {"on_each_member's_sign": {"agree": 3, "disagree": 0}, "on_each_pair's_order": {"agree": 1, "disagree": 1, "too_close_to_tell": 1}, "mean_difference": -0.16, "mean_absolute_difference_as_percent_of_the_mean_size": 9.9, "mean_absolute_difference_in_changes_between_members_as_percent_of_their_mean_size": 200.0}, "rev-vdW-DF2 against r²SCAN+rVV10": {"on_each_member's_sign": {"agree": 3, "disagree": 0}, "on_each_pair's_order": {"agree": 1, "disagree": 0, "too_close_to_tell": 2}, "mean_difference": -0.197, "mean_absolute_difference_as_percent_of_the_mean_size": 12.2, "mean_absolute_difference_in_changes_between_members_as_percent_of_their_mean_size": 111.1}, "ωB97M-V against r²SCAN+rVV10": {"on_each_member's_sign": {"agree": 3, "disagree": 0}, "on_each_pair's_order": {"agree": 1, "disagree": 1, "too_close_to_tell": 1}, "mean_difference": -0.11, "mean_absolute_difference_as_percent_of_the_mean_size": 6.8, "mean_absolute_difference_in_changes_between_members_as_percent_of_their_mean_size": 155.6}, "RPBE against r²SCAN+rVV10": {"on_each_member's_sign": {"agree": 3, "disagree": 0}, "on_each_pair's_order": {"agree": 0, "disagree": 2, "too_close_to_tell": 1}, "mean_difference": -0.567, "mean_absolute_difference_as_percent_of_the_mean_size": 35.1, "mean_absolute_difference_in_changes_between_members_as_percent_of_their_mean_size": 322.2}}}, {"quantity": "the saddle's energy from the gas, in eV", "methods_and_checks": ["A model of a step in thermal atomic layer etching. Materials and reagents are varied systematically, so this pair needn't be a known or workable etch. A star marks what is bound to the surface. Each gas is the one written molecule, though some would condense or form dimers, as those of Al and Ga do strongly. Plane-wave PAW DFT on slabs in the DFT code, with no zero-point terms. A learned potential proposed the structures, r²SCAN+rVV10 converged them, and any other method is a single point on those. This sort missed our check against the temperatures at which chlorosilanes begin to exchange Cl for F on fluoride powders, which tests only an order. Over 14 cases, the path's highest point over the free reagent in r²SCAN+rVV10 put 16 of 22 like pairs (73%) in the measured order, where the mark was 75% and chance gives 50%. No other reagent or sort of surface was tested. Si(CH₃)₄, which doesn't react, lay above SiCl₄ on 5 of the 5 fluorides that have both values, where the mark was 5 of 6. No single step's measured barrier was found. RPBE has no dispersion term, so can put a state that dispersion binds, as it does a large adsorbed molecule, far too high. The methods' agreement is therefore also counted without it. A search with twice the effort and another seed led DFT to a highest saddle or a product over 0.1 eV lower in 8 of 28 repeated cases (by up to 1.19 eV), and to another sort of outcome in 3. On bare oxides alone, it found a lower one in 4 of 7. "], "members": [{"member": "α-AlF₃(01-12) at its fivefold site", "note": "F* + HBr → Br* + HF. H goes to a terminal F that isn't bonded to that Al atom. Once the gas had left, the ligand moved to another atom. The path rises with no saddle."}, {"member": "α-AlF₃(01-12) at its sixfold site", "note": "F* + HBr → Br* + HF. H goes to a bridging F of the same Al atom. The path starts after a move of one of the surface's F, whose barrier is unknown. In r²SCAN+rVV10 this path's own products lie 0.1 eV above the saddle. In r²SCAN+rVV10 another proposed path, which wasn't followed, has a saddle 0.5 eV lower. Its own record lists a doubt.", "r²SCAN+rVV10": 0.24, "HSE06-D3(BJ)": 0.27, "rev-vdW-DF2": 0.34, "RPBE": 0.83, "ωB97M-V": 0.27}, {"member": "α-AlF₃(01-12) with one added AlF₃ unit", "note": "F* + HBr → Br* + HF. H goes to a terminal F of the same Al atom. Its own record lists a doubt.", "r²SCAN+rVV10": 0.57, "HSE06-D3(BJ)": 0.61, "rev-vdW-DF2": 0.62, "RPBE": 0.88, "ωB97M-V": 0.72}], "agreement": {"margin": 0.03, "all methods but RPBE": {"on_each_member's_sign": {"agree": 2, "disagree": 0}, "on_each_pair's_order": {"agree": 1, "disagree": 0}}, "all methods": {"on_each_member's_sign": {"agree": 2, "disagree": 0}, "on_each_pair's_order": {"agree": 1, "disagree": 0}}, "HSE06-D3(BJ) against r²SCAN+rVV10": {"on_each_member's_sign": {"agree": 2, "disagree": 0}, "on_each_pair's_order": {"agree": 1, "disagree": 0}, "mean_difference": 0.035, "mean_absolute_difference_as_percent_of_the_mean_size": 8.6, "mean_absolute_difference_in_changes_between_members_as_percent_of_their_mean_size": 3.0}, "rev-vdW-DF2 against r²SCAN+rVV10": {"on_each_member's_sign": {"agree": 2, "disagree": 0}, "on_each_pair's_order": {"agree": 1, "disagree": 0}, "mean_difference": 0.075, "mean_absolute_difference_as_percent_of_the_mean_size": 18.5, "mean_absolute_difference_in_changes_between_members_as_percent_of_their_mean_size": 15.2}, "ωB97M-V against r²SCAN+rVV10": {"on_each_member's_sign": {"agree": 2, "disagree": 0}, "on_each_pair's_order": {"agree": 1, "disagree": 0}, "mean_difference": 0.09, "mean_absolute_difference_as_percent_of_the_mean_size": 22.2, "mean_absolute_difference_in_changes_between_members_as_percent_of_their_mean_size": 36.4}, "RPBE against r²SCAN+rVV10": {"on_each_member's_sign": {"agree": 2, "disagree": 0}, "on_each_pair's_order": {"agree": 1, "disagree": 0}, "mean_difference": 0.45, "mean_absolute_difference_as_percent_of_the_mean_size": 111.1, "mean_absolute_difference_in_changes_between_members_as_percent_of_their_mean_size": 84.8}}}, {"quantity": "the adsorption energy, in eV", "methods_and_checks": ["A model of a step in thermal atomic layer etching. Materials and reagents are varied systematically, so this pair needn't be a known or workable etch. A star marks what is bound to the surface. Each gas is the one written molecule, though some would condense or form dimers, as those of Al and Ga do strongly. Plane-wave PAW DFT on slabs in the DFT code, with no zero-point terms. A learned potential proposed the structures, r²SCAN+rVV10 converged them, and any other method is a single point on those. This sort missed our check against the temperatures at which chlorosilanes begin to exchange Cl for F on fluoride powders, which tests only an order. Over 14 cases, the path's highest point over the free reagent in r²SCAN+rVV10 put 16 of 22 like pairs (73%) in the measured order, where the mark was 75% and chance gives 50%. No other reagent or sort of surface was tested. Si(CH₃)₄, which doesn't react, lay above SiCl₄ on 5 of the 5 fluorides that have both values, where the mark was 5 of 6. No single step's measured barrier was found. RPBE has no dispersion term, so can put a state that dispersion binds, as it does a large adsorbed molecule, far too high. The methods' agreement is therefore also counted without it. A search with twice the effort and another seed led DFT to a highest saddle or a product over 0.1 eV lower in 8 of 28 repeated cases (by up to 1.19 eV), and to another sort of outcome in 3. On bare oxides alone, it found a lower one in 4 of 7. "], "members": [{"member": "α-AlF₃(01-12) at its fivefold site", "note": "F* + HBr → Br* + HF. Once the gas had left, the ligand moved to another atom. Its own record lists a doubt.", "r²SCAN+rVV10": -1.02, "HSE06-D3(BJ)": -0.93, "rev-vdW-DF2": -0.85, "RPBE": -0.26, "ωB97M-V": -0.86}, {"member": "α-AlF₃(01-12) at its sixfold site", "note": "F* + HBr → Br* + HF. Its own record lists a doubt.", "r²SCAN+rVV10": -1.01, "HSE06-D3(BJ)": -0.92, "rev-vdW-DF2": -0.84, "RPBE": -0.25, "ωB97M-V": -0.85}, {"member": "α-AlF₃(01-12) with one added AlF₃ unit", "note": "F* + HBr → Br* + HF. Its own record lists a doubt.", "r²SCAN+rVV10": -1.01, "HSE06-D3(BJ)": -0.93, "rev-vdW-DF2": -0.83, "RPBE": -0.25, "ωB97M-V": -0.84}], "agreement": {"margin": 0.03, "all methods but RPBE": {"on_each_member's_sign": {"agree": 3, "disagree": 0}, "on_each_pair's_order": {"agree": 0, "disagree": 0, "too_close_to_tell": 3}}, "all methods": {"on_each_member's_sign": {"agree": 3, "disagree": 0}, "on_each_pair's_order": {"agree": 0, "disagree": 0, "too_close_to_tell": 3}}, "HSE06-D3(BJ) against r²SCAN+rVV10": {"on_each_member's_sign": {"agree": 3, "disagree": 0}, "on_each_pair's_order": {"agree": 0, "disagree": 0, "too_close_to_tell": 3}, "mean_difference": 0.0867, "mean_absolute_difference_as_percent_of_the_mean_size": 8.6, "mean_absolute_difference_in_changes_between_members_as_percent_of_their_mean_size": null}, "rev-vdW-DF2 against r²SCAN+rVV10": {"on_each_member's_sign": {"agree": 3, "disagree": 0}, "on_each_pair's_order": {"agree": 0, "disagree": 0, "too_close_to_tell": 3}, "mean_difference": 0.173, "mean_absolute_difference_as_percent_of_the_mean_size": 17.1, "mean_absolute_difference_in_changes_between_members_as_percent_of_their_mean_size": null}, "ωB97M-V against r²SCAN+rVV10": {"on_each_member's_sign": {"agree": 3, "disagree": 0}, "on_each_pair's_order": {"agree": 0, "disagree": 0, "too_close_to_tell": 3}, "mean_difference": 0.163, "mean_absolute_difference_as_percent_of_the_mean_size": 16.1, "mean_absolute_difference_in_changes_between_members_as_percent_of_their_mean_size": null}, "RPBE against r²SCAN+rVV10": {"on_each_member's_sign": {"agree": 3, "disagree": 0}, "on_each_pair's_order": {"agree": 0, "disagree": 0, "too_close_to_tell": 3}, "mean_difference": 0.76, "mean_absolute_difference_as_percent_of_the_mean_size": 75.0, "mean_absolute_difference_in_changes_between_members_as_percent_of_their_mean_size": null}}}, {"quantity": "the reaction energy, in eV", "methods_and_checks": ["A model of a step in thermal atomic layer etching. Materials and reagents are varied systematically, so this pair needn't be a known or workable etch. A star marks what is bound to the surface. Each gas is the one written molecule, though some would condense or form dimers, as those of Al and Ga do strongly. Plane-wave PAW DFT on slabs in the DFT code, with no zero-point terms. A learned potential proposed the structures, r²SCAN+rVV10 converged them, and any other method is a single point on those. This sort missed our check against the temperatures at which chlorosilanes begin to exchange Cl for F on fluoride powders, which tests only an order. Over 14 cases, the path's highest point over the free reagent in r²SCAN+rVV10 put 16 of 22 like pairs (73%) in the measured order, where the mark was 75% and chance gives 50%. No other reagent or sort of surface was tested. Si(CH₃)₄, which doesn't react, lay above SiCl₄ on 5 of the 5 fluorides that have both values, where the mark was 5 of 6. No single step's measured barrier was found. RPBE has no dispersion term, so can put a state that dispersion binds, as it does a large adsorbed molecule, far too high. The methods' agreement is therefore also counted without it. A search with twice the effort and another seed led DFT to a highest saddle or a product over 0.1 eV lower in 8 of 28 repeated cases (by up to 1.19 eV), and to another sort of outcome in 3. On bare oxides alone, it found a lower one in 4 of 7. "], "members": [{"member": "α-AlF₃(01-12) at its fivefold site", "note": "F* + HBr → Br* + HF. Once the gas had left, the ligand moved to another atom. A first search with the ligand held on the reacting atom put it 0.7 eV higher in r²SCAN+rVV10. Its own record lists a doubt.", "r²SCAN+rVV10": 0.38, "HSE06-D3(BJ)": 0.24, "rev-vdW-DF2": 0.38, "RPBE": 0.48, "ωB97M-V": 0.33}, {"member": "α-AlF₃(01-12) at its sixfold site", "note": "F* + HBr → Br* + HF. Its own record lists a doubt.", "r²SCAN+rVV10": 0.38, "HSE06-D3(BJ)": 0.24, "rev-vdW-DF2": 0.38, "RPBE": 0.48, "ωB97M-V": 0.33}, {"member": "α-AlF₃(01-12) with one added AlF₃ unit", "note": "F* + HBr → Br* + HF. Its own record lists a doubt.", "r²SCAN+rVV10": 0.36, "HSE06-D3(BJ)": 0.23, "rev-vdW-DF2": 0.36, "RPBE": 0.34, "ωB97M-V": 0.32}], "agreement": {"margin": 0.03, "all methods but RPBE": {"on_each_member's_sign": {"agree": 3, "disagree": 0}, "on_each_pair's_order": {"agree": 0, "disagree": 0, "too_close_to_tell": 3}}, "all methods": {"on_each_member's_sign": {"agree": 3, "disagree": 0}, "on_each_pair's_order": {"agree": 0, "disagree": 0, "too_close_to_tell": 3}}, "HSE06-D3(BJ) against r²SCAN+rVV10": {"on_each_member's_sign": {"agree": 3, "disagree": 0}, "on_each_pair's_order": {"agree": 0, "disagree": 0, "too_close_to_tell": 3}, "mean_difference": -0.137, "mean_absolute_difference_as_percent_of_the_mean_size": 36.6, "mean_absolute_difference_in_changes_between_members_as_percent_of_their_mean_size": null}, "rev-vdW-DF2 against r²SCAN+rVV10": {"on_each_member's_sign": {"agree": 3, "disagree": 0}, "on_each_pair's_order": {"agree": 0, "disagree": 0, "too_close_to_tell": 3}, "mean_difference": 0.0, "mean_absolute_difference_as_percent_of_the_mean_size": 0.0, "mean_absolute_difference_in_changes_between_members_as_percent_of_their_mean_size": null}, "ωB97M-V against r²SCAN+rVV10": {"on_each_member's_sign": {"agree": 3, "disagree": 0}, "on_each_pair's_order": {"agree": 0, "disagree": 0, "too_close_to_tell": 3}, "mean_difference": -0.0467, "mean_absolute_difference_as_percent_of_the_mean_size": 12.5, "mean_absolute_difference_in_changes_between_members_as_percent_of_their_mean_size": null}, "RPBE against r²SCAN+rVV10": {"on_each_member's_sign": {"agree": 3, "disagree": 0}, "on_each_pair's_order": {"agree": 0, "disagree": 0, "too_close_to_tell": 3}, "mean_difference": 0.06, "mean_absolute_difference_as_percent_of_the_mean_size": 19.6, "mean_absolute_difference_in_changes_between_members_as_percent_of_their_mean_size": null}}}]}